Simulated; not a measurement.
{"formula": "Y3MgRhIr2Sn2", "space_group": "Amm2", "property": "Bader charges", "method": {"name": "r²SCAN, with Bader's analysis of the density", "program": "our DFT code", "known_error": "In our tests on over 100 crystals, our DFT code's and VASP's mean charges of an element differed by 0.01 e in the median, and by about 0.3 e at most, in perchlorates, where our DFT code's match a calculation with all the electrons."}, "notes": ["A Bader charge is not an oxidation state: in a salt it's usually smaller, and in an alloy it also counts how the atoms share the space.", "Our own script averages the atoms' charges, and gives any maximum of the density on a bond between two like atoms of a non-metal or metalloid to those atoms.", "Electrons between the atoms, as in an electride, count as an atom's unless the density has a maximum there.", "The values leave out spin–orbit coupling."], "values": {"mean_charges_e": {"Y": 1.69, "Mg": 1.45, "Rh": -1.78, "Ir": -2.25, "Sn": -0.11}, "mean_basin_volumes_Å3": {"Y": 15.3, "Mg": 7.1, "Rh": 26.8, "Ir": 31.8, "Sn": 22.7}}, "structure": {"cell": {"a": 4.003, "b": 12.688, "c": 7.426}, "sites": [["Y", "2a", 0, 0, 0], ["Y", "4d", 0, 0.2085, 0.3926], ["Mg", "2b", 0.5, 0, 0.3487], ["Rh", "2a", 0, 0, 0.6059], ["Ir", "4e", 0.5, 0.1622, 0.0933], ["Sn", "4e", 0.5, 0.1286, 0.7162]], "relaxed_in": "r²SCAN", "starting_structure": "a calculated one from the Open Quantum Materials Database"}, "ground_state": {"method": "r²SCAN", "program": "our DFT code", "energy_above_hull_meV_per_atom": 25, "magnetic_order": "none"}, "run_times": {"this_property": ["Our DFT code, r²SCAN single point with Bader charges (9 atoms, 480 k-points): 52 s on 4 vCPUs (AMD EPYC)."]}}